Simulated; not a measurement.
{"formula": "In3CrF6", "space_group": "P4/mnc", "property": "orbital make-up of the electronic states", "method": {"name": "r²SCAN+U (U = 1 eV on Cr), with Löwdin's projections of the states", "program": "our DFT code", "known_error": "In our tests on eleven compounds of Cr to Ni, VASP's U, which acts on other orbitals than our DFT code's, gave the d states 1 to 9 points more of the valence edge, in one made the lowest empty state another band's, and moved the d states' centre up by up to 0.4 eV and the anion's p down by up to 0.6 in the five where those were compared, while another choice of orbitals often changes a share by 10 to 60% of itself."}, "notes": ["Our DFT code projects the states on free atoms' orbitals, made orthogonal by Löwdin's method, and our own script averages over energy, so counts and shares are approximate.", "A shell's centre is the mean energy of the middle 80% of its filled states, over all its element's atoms, and its marks are the means around their 10% and 90% points. Its count includes its share of the bonds, so a formally empty shell has one too.", "What a shell has below the lowest energy that is counted, as in the 2s bands of N, O and F, is left out, so its count can be short.", "Energies are from the valence-band top, and states are counted down to −12 eV, or −17 for In 5s. A shell may have gaps between its marks, so its centre is a mean and needn't be a level. Weight in a distant band can pull a mark far out, and the centre too.", "The U lowers the filled states of the shell that it acts on and raises the empty ones, so these figures depend on its size.", "The shares of the highest filled and the lowest empty state are means over any states that are degenerate with them. Those within 0.3 eV can differ, since a flatter band nearby can outweigh that state.", "The rest of the states lies in shells that aren't named, such as most elements' outer s, or in no orbital, as between the atoms. Most metals' empty p shells aren't projected on, so their neighbours' counts and shares take in part of that weight.", "These states are calculated without spin–orbit coupling, which would split In 5p.", "The remaining notes are on the crystal's structure and ground state.", "In our tests on five chlorides and bromides, the gap in r²SCAN with a U was up to 1.5 eV too narrow. We have tested no fluoride, whose gap may be several eV too narrow.", "r²SCAN+U can choose the wrong magnetic order, or give one to a crystal that really has none."], "caution": "The crystal's structure or ground state is in some doubt; see the notes after the results.", "structure": {"cell": {"a": 6.192, "c": 9.081}, "sites": [["In", "2a", 0, 0, 0], ["In", "4d", 0, 0.5, 0.25], ["Cr", "2b", 0, 0, 0.5], ["F", "4e", 0, 0, 0.2884], ["F", "8h", 0.2196, 0.3673, 0]], "relaxed_in": "r²SCAN+U (U = 1 eV on Cr)", "starting_structure": "a calculated one from the Alexandria database"}, "values": {"filled_shells": {"In 5s": {"electrons_per_atom": 1.8, "centre_eV": -2.03, "lower_mark_eV": -5.9, "upper_mark_eV": -0.4}, "In 5p": {"electrons_per_atom": 0.5, "centre_eV": -4.3, "lower_mark_eV": -6.0, "upper_mark_eV": -1.1}, "Cr 3d": {"electrons_per_atom": 3.9, "centre_eV": -2.88, "lower_mark_eV": -6.0, "upper_mark_eV": -0.7}, "F 2p": {"electrons_per_atom": 5.6, "centre_eV": -4.62, "lower_mark_eV": -5.9, "upper_mark_eV": -3.0}}, "shares_within_0.3_eV_of_the_valence_band_top_percent": {"In 5s": 75, "F 2p": 18, "In 5p": 3, "Cr 3d": 2, "the rest": 1}, "shares_within_0.3_eV_of_the_conduction_band_bottom_percent": {"In 5p": 75, "Cr 3d": 11, "F 2p": 4, "In 5s": 1, "the rest": 9}, "shares_of_the_highest_filled_state_percent": {"In 5s": 84, "F 2p": 15, "the rest": 1}, "shares_of_the_lowest_empty_state_percent": {"In 5p": 75, "Cr 3d": 12, "F 2p": 3, "the rest": 10}}, "ground_state": {"method": "r²SCAN+U", "program": "our DFT code", "energy_above_hull_meV_per_atom": 78, "magnetic_order": "antiferromagnetic", "kind_of_order_is_decided_in_this_method": false}, "notes_on_the_results": {"notes": ["The remaining notes are on the crystal's structure and ground state.", "Another structure of this formula, one from Alexandria in space group R-3, lies 57 meV per atom below the crystal.", "The magnetic order is undecided, since the lowest states are too close to rank with confidence."]}, "run_times": {"this_property": ["Our DFT code, r²SCAN+U single point with density of states (20 atoms, 48 k-points, 486-point k-mesh for the density of states, spin-polarised): 47 s on 16 vCPUs (AMD EPYC)."]}}